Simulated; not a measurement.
{"formula": "InGaP2", "space_group": "I-42d", "property": "point defect", "of": {"defect": "Mg on In's site"}, "method": {"name": "r²SCAN supercell at one k-point, searched from several starting structures in PBEsol, corrected for its size, and set against HSE06's band edges", "program": "VASP 6.6.1, with our DFT code for the band edges and the permittivity, and pydefect 0.10.1 for the correction", "known_error": "Twenty-four acceptors' levels were 0.26 eV from measured ones on average, and mostly too deep; formation energies were 0.5 eV off for Schottky and Frenkel pairs, nearly all in halides, and a like calculation of neutral oxygen vacancies was 0.8 eV off."}, "notes": ["Charges from +1 to −1 were calculated, in a supercell of 48 atoms whose images lie 10.6 Å apart. There, at one mean-value k-point, away from Γ, VASP relaxed eight defect structures with PBEsol, and then, with r²SCAN, the best at each charge that the defect held. A relaxation stops, often at its first step in the second functional, once it is predicted to gain under 4 meV more in the first or 8 meV in the second, and that gain is counted. One that runs out of steps may have up to 50 meV left. The size correction (after Kumagai and Oba) uses a static permittivity of 12.1 to 12.2 by axis.", "Only the nearest neighbours are listed, so longer bonds may be left out.", "The remaining notes are on the crystal's structure and ground state.", "The gap in r²SCAN is typically 20 to 30% too narrow, by our tests."], "caution": "Some of these results are doubtful; see the notes after them.", "structure": {"cell": {"a": 5.69, "c": 11.279}, "sites": [["In", "4a", 0, 0, 0], ["Ga", "4b", 0, 0, 0.5], ["P", "8d", 0.2771, 0.25, 0.125]], "relaxed_in": "r²SCAN", "starting_structure": "a calculated one from the Alexandria database"}, "values": {"host_band_gap_eV": 1.97, "stable_charges": [0, -1], "transition_levels": [{"charges": "0/-1", "above_valence_band_eV": 0.04, "below_conduction_band_eV": 1.93, "kind": "shallow acceptor"}], "formation_energy_with_fermi_level_at_valence_band_top_eV": {"0": 1.2, "-1": 1.24}, "formation_energy_with_fermi_level_in_mid_gap_eV": 0.26, "growth_for_these_energies": {"favours_the_defect": "most", "chemical_potentials_from_elements_at_0_K_eV": {"Mg": -1.25, "In": -0.57}, "in_equilibrium_with": ["the phases into which the crystal would decompose, in its place", "solid GaP from the Materials Project", "solid Mg₃P₂ from the Materials Project", "solid MgP₄ from the Materials Project"]}}, "ground_state": {"method": "r²SCAN", "program": "our DFT code", "energy_above_hull_meV_per_atom": 12, "magnetic_order": "none"}, "notes_on_the_results": {"notes": ["Aligned by the mean electrostatic potential, HSE06's valence-band top lies 0.25 eV below r²SCAN's, and its conduction-band bottom 0.13 eV above r²SCAN's, whose gap is 1.59 eV with the supercell's settings. Unless it is said below, a deep level stays put while those edges move, so its depth changes by that edge's shift.", "The level (0/−1) is shallow: no deeper state of its hole was found by a search that began in PBEsol, and a hydrogen-like model with a calculated band mass of 0.44 free-electron masses binds it by roughly 0.04 eV.", "At a charge of −1, it has 4 P at 2.51 Å, where In had 4 P at 2.55 Å.", "These energies put the crystal 12 meV per atom above its competing phases of other formulas, which is within the functional's error, so it is taken as level with them, which narrows the chemical potentials' range or fixes them.", "With the Fermi level at the valence-band top, the formation energy is 2.24 eV at a charge of +1. By these runs that charge is never stable, and in a larger cell the defect may not keep it.", "With the Fermi level less than 0.72 eV below the conduction-band bottom its energy is below zero, so it would form until it had pushed the Fermi level back.", "The remaining notes are on the crystal's structure and ground state.", "Learned potentials relaxed some other structures of this formula and put them higher, and DFT didn't calculate them, so one may still be lower."]}, "run_times": {"this_property": ["Our DFT code, r²SCAN single point (8 atoms, 75 k-points): 7 s on 4 vCPUs (AMD EPYC).", "Our DFT code, HSE06 single point with band energies (8 atoms, 75 k-points, bands at 3 k-points): 41 s on 16 vCPUs (Intel Xeon).", "Our DFT code, r²SCAN single point with band energies (8 atoms, 5×5×5 k-mesh, bands at 4 k-points): 5 s on 4 vCPUs (AMD EPYC).", "Our DFT code, r²SCAN DFPT Γ-point phonons, permittivity and Born charges with their ground state (8 atoms, 75 k-points, 8×8×8 k-mesh for the density and further k-points of its own for the field's response): 34 s on 16 vCPUs (AMD EPYC).", "pydefect, finite-size charge corrections, 7 runs: 2 s each on 4 vCPUs (Intel Xeon), summing to 14 s.", "Its runs, timed or not, include those on the perfect crystal, and any on an element, but not those behind its hull of competing phases."]}}